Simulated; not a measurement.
{"formula": "Y2HfIr4Ga3", "space_group": "P-4m2", "property": "optical response and colour of a metal", "method": {"name": "r²SCAN", "program": "dft", "known_error": "In our tests on 21 metals, its reflectance near 633 nm missed the measured one by 4 percentage points in the median, but by 19 to 28 in copper, TiN and AuAl₂, and in an earlier test by 38 in VN."}, "notes": ["The spectrum is that of independent particles, without local fields or spin–orbit coupling. The free electrons' damping isn't calculated, but taken as 0.1 eV. The transitions between bands are smeared by 0.1 eV, and their lifetimes, which would smooth peaks and dips, are left out.", "A reflectance is a flat surface's at normal incidence, and the colour is that of its mirror reflection in daylight. They and ε are means over polarisations. The film is free-standing and has that mean ε, and the sunlight is AM1.5G. The sphere is far smaller than the wavelength, and a value for a range is a mean over photon energy. The dip is the lowest clear local minimum from 390 to 750 nm, and its place is only rough.", "The lowest plasmon is taken as the first energy at which ε₁ rises through zero with an ε₂ under 2, or under 5 if that zero is sharp. The strongest peak of energy loss can lie far higher. Over 8 eV ε₁ often grazes zero, so the plasmon can be many eV wide, and another zero could have counted. Its energy hasn't been tested against measurement."], "structure": {"cell": {"a": 4.152, "c": 10.86}, "sites": [["Y", "2g", 0, 0.5, 0.2803], ["Hf", "1a", 0, 0, 0], ["Ir", "1c", 0.5, 0.5, 0.5], ["Ir", "1d", 0, 0, 0.5], ["Ir", "2g", 0, 0.5, 0.8524], ["Ga", "1b", 0.5, 0.5, 0], ["Ga", "2g", 0, 0.5, 0.6237]], "relaxed_in": "r²SCAN", "starting_structure": "a calculated one from the Alexandria database"}, "values": {"unscreened_plasma_energy_of_free_electrons_eV": 3.16, "least_unscreened_plasma_energy_over_polarisations_eV": 2.13, "polarisation_of_plasmon_and_onset": "across c", "lowest_plasmon_eV": 14.76, "interband_onset_eV": null, "reflectance_percent": {"450 nm": 52, "550 nm": 46, "633 nm": 49, "650 nm": 50}, "permittivity_at_633_nm": {"ε1": 2.4, "ε2": 17}, "dip_in_reflectance": {"wavelength_nm": 530, "reflectance_percent": 45}, "interband_ε2": {"0.5 eV": 59, "0.75 eV": 39, "1 eV": 25, "1.25 eV": 22, "1.5 eV": 23, "2 eV": 17, "3 eV": 14, "5 eV": 8.7}, "colour_CIELAB": {"L*": 74, "a*": 4, "b*": -4, "C*": 6}, "sunlight_absorbed_by_an_opaque_piece_percent": 47, "daylight_through_a_10_nm_film_percent": 28, "width_of_hyperbolic_range_eV": 0.0, "absorption_of_a_small_sphere_in_water_um2_per_um3": {"400 to 700 nm": 14, "700 to 1350 nm": 5.4}, "mean_interband_ε2_from_800_to_2500_nm": 31}, "ground_state": {"method": "r²SCAN", "program": "dft", "energy_above_hull_meV_per_atom": 66, "magnetic_order": "none"}, "notes_on_the_results": {"notes": ["The free electrons' plasma energy is 3.16 eV (3.6 across c and 2.1 along c). The plasmon is given for light polarised across c, where the crystal conducts best. That polarisation's ε₁ first rises through zero at 0.98 eV, but with an ε₂ of 18 that is too damped to count as a plasmon. The lowest zero that is sharp, or has little loss, is the plasmon at 14.76 eV.", "For light polarised across c, the ε₂ of the transitions between bands is already over 1 at 0.3 eV, the lowest energy that is looked at, so no onset is given. A clear window, in which it stays under 1 just above the plasmon, is looked for only where the plasmon lies under 5 eV.", "The absorption of a small sphere of it in water has no strong, clear peak between 0.5 and 5 eV, but rises to 53 μm² per μm³ by 5 eV. The sphere's plasmon needs ε₁ near −3.5 and a small ε₂.", "From 2.69 eV to 3.98 eV, ε₁ is negative for one polarisation and positive for another, and that is the widest of several such stretches. But to count as hyperbolic it has to be larger in size than ε₂ in both, and no such range is 0.05 eV wide. Within that stretch it comes nearest at 3.59 eV, where ε is 2.9 + 11i across c and −2.7 + 10i along c."]}, "run_times": {"this_property": ["r²SCAN single point with independent-particle optics (10 atoms, 324 k-points, 162-point k-mesh for the optics, 171 bands, k·p interpolation between the k-points): 4.9 min on 4 vCPUs (Intel Xeon)."]}}